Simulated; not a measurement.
{"formula": "HfTe3", "space_group": "Cmcm", "property": "band gap", "method": {"name": "HSE06, without phonons or spin–orbit coupling, but for the values that name the coupling", "program": "dft", "known_error": "In our tests HSE06 closed several narrow gaps, of up to 0.3 eV, and an optical one of 0.75 eV. A zero can also be false where the real crystal has a lower symmetry."}, "notes": ["The calculation keeps the crystal's symmetry, so it could miss a gap that needs orbitals or charges to order, or atoms to pair."], "caution": "The crystal's structure or ground state is in some doubt; see the notes after the results.", "structure": {"cell": {"a": 5.892, "b": 20.447, "c": 3.927}, "sites": [["Hf", "4c", 0, 0.1681, 0.25], ["Te", "4c", 0, 0.7247, 0.25], ["Te", "8g", 0.24, 0.9136, 0.25]], "relaxed_in": "r²SCAN+rVV10", "starting_structure": "a calculated one from the Alexandria database"}, "values": {"band_gap_eV": 0.0, "band_gap_with_spin_orbit_eV": 0.0}, "ground_state": {"method": "r²SCAN+rVV10", "program": "dft", "energy_above_hull_meV_per_atom": 19, "band_gap_eV": 0.0, "band_gap_with_spin_orbit_eV": 0.0, "magnetic_order": "none"}, "notes_on_the_results": {"notes": ["When HSE06 is made self-consistent with spin–orbit coupling, there is still no gap.", "The remaining notes are on the crystal's structure and ground state.", "Another structure of this formula, one from the Materials Project in space group P2_1/m, lies 6 meV per atom below the crystal."]}, "run_times": {"this_property": ["HSE06 single point with band energies (8 atoms, 60 k-points, bands at 4 k-points): 29 s on 16 vCPUs (AMD EPYC).", "r²SCAN+SOC single point with band energies (8 atoms, 120 k-points, with a search for the band edges over many further k-points): 30 s on 16 vCPUs (AMD EPYC).", "HSE06+SOC single point with band energies (8 atoms, 60 k-points, bands at 3 k-points): 1.9 min on 32 vCPUs (AMD EPYC).", "r²SCAN single point, 2 runs (8 atoms): 8 s (40 k-points) and 28 s (400 k-points) on 4 vCPUs (AMD EPYC).", "r²SCAN single point with band energies (8 atoms, 192 k-points, bands at 180 k-points): 14 s on 16 vCPUs (AMD EPYC).", "Together these used 84 vCPU-minutes."]}}